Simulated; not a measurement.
{"formula": "ScPO4", "space_group": "I4_1/amd", "property": "quasiparticle band gap", "method": {"name": "G₀W₀ from r²SCAN, without phonons or spin–orbit coupling", "program": "dft", "known_error": "In our tests on 11 crystals to which it gave over 7 eV, G₀W₀ from r²SCAN missed the measured band gap by 0.45 eV on average and by up to 0.9, and was too wide in all five oxides and too narrow in three of four fluorides."}, "notes": ["Excitons absorb light below this gap: by some tens of meV in a covalent semiconductor, by up to several tenths of an eV in an oxide, and by 1 to 4 eV where molecular ions or separate groups, such as NO₂⁻ or VO₄³⁻, hold them.", "The DFT code gives the quasiparticle levels, and our own scripts extrapolate them in plane waves and k-points and interpolate them onto a denser mesh of k-points.", "Coordinates of k are in the reciprocal axes of the conventional cell."], "caution": "Some of these results are doubtful; see the notes after them.", "values": {"band_gap_eV": 8.01, "gap_type": "indirect", "valence_top_at": "Γ", "conduction_bottom_at": "zone-boundary point k = (0.5, 0.5, 0)", "least_direct_gap_eV": 8.28, "least_direct_gap_at": "Γ", "numerical_error_eV": 0.07, "quasiparticle_weight_at_valence_top": 0.79, "quasiparticle_weight_at_conduction_bottom": 0.78, "gap_between_the_same_states_in_r²SCAN_eV": 5.2, "gap_between_the_same_states_with_bare_exchange_eV": 18.4}, "measured": ["Measured: band gap 7.2 eV.", "Measured: optical gap 7.5 eV (powder, exciton peak in VUV luminescence excitation spectrum).", "Measured: optical gap 7.0 eV (single crystal, excitonic)."], "structure": {"origin_choice": 2, "cell": {"a": 6.591, "c": 5.793}, "sites": [["Sc", "4a", 0, 0.75, 0.125], ["P", "4b", 0, 0.25, 0.375], ["O", "16h", 0, 0.0698, 0.2065]], "relaxed_in": "r²SCAN", "starting_structure": "a measured one from the Crystallography Open Database"}, "ground_state": {"method": "r²SCAN", "program": "dft", "energy_above_hull_meV_per_atom": 0, "band_gap_eV": 5.19, "magnetic_order": "none"}, "notes_on_the_results": {"notes": ["In r²SCAN the conduction-band bottom is at a point near k = (0.57, 0.43, 0.43), where G₀W₀'s band is too near its own bottom to tell which is lower.", "On 64 k-points, with the screening and the empty bands cut off at 100 eV, G₀W₀'s gap is an unconverged 7.75 eV. Extrapolating the mesh, from 32 and 64 points, changes that by −0.01 eV. Extrapolating the basis, by runs with harder PAW files and cutoffs of up to 260 eV on a coarser mesh, and by a remainder that is fitted to higher cutoffs in small cells, changes it by +0.26 eV. The numerical error is about ±0.07 eV, mostly from the basis.", "Leaving out phonons usually makes so wide a gap wider than the real one, but G₀W₀ itself can fall short here, and the two errors then partly cancel: against measured gaps with the phonons' narrowing removed, G₀W₀ from r²SCAN was 0.3 eV too narrow in MgO and 0.9 in LiF."]}, "run_times": {"this_property": ["G₀W₀@r²SCAN quasiparticle energies with their ground state, 6 runs (12 atoms): from 7 s (4 k-points, 326 bands, 100 eV screening cutoff) to 27 s (4×4×4 k-mesh, 326 bands, 100 eV screening cutoff) on 4 vCPUs (AMD EPYC), summing to 1.7 min."]}}